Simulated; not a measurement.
{"formula": "NiMnAsO6", "space_group": "P-31c", "property": "band gap", "method": {"name": "HSE06, without phonons or spin–orbit coupling", "program": "dft", "known_error": "In our tests HSE06 and r²SCAN disagreed on which magnets are half-metals, as on Co₂MnSi and Co₂FeSi, and we have no test of one spin's gap against measurement."}, "notes": ["HSE06 exaggerates a metal's splitting of the spins, and can make a half-metal of one that really has no such gap, or no moments.", "The calculation keeps the crystal's symmetry, so it could miss a gap that needs orbitals or charges to order, or atoms to pair.", "The remaining notes are on the crystal's structure and ground state.", "r²SCAN+U can choose the wrong magnetic order, or give one to a crystal that really has none."], "caution": "The crystal's structure or ground state is in some doubt; see the notes after the results.", "structure": {"cell": {"a": 4.833, "c": 8.554}, "sites": [["Ni", "2b", 0, 0, 0], ["Mn", "2c", "1/3", "2/3", 0.25], ["As", "2d", "2/3", "1/3", 0.25], ["O", "12i", 0.0089, 0.3595, 0.6334]], "relaxed_in": "r²SCAN+U (U = 2.4 eV on Ni and 1.7 eV on Mn)", "starting_structure": "a calculated one from the Alexandria database"}, "values": {"band_gap_eV": 0.0, "gap_of_one_spin_eV": 4.0}, "ground_state": {"method": "r²SCAN+U", "program": "dft", "energy_above_hull_meV_per_atom": 84, "band_gap_eV": 0.0, "magnetic_order": "ferrimagnetic"}, "notes_on_the_results": {"notes": ["It is a half-metal in HSE06: the spin of the positive moments has a gap of 4.00 eV, with the Fermi level about 0.8 eV above the gap's lower edge.", "In r²SCAN+U it is a half-metal too.", "The remaining notes are on the crystal's structure and ground state.", "The Mn ions lie on a symmetry axis and, by a rough count from the net moment, may have their d level partly filled. Uniform strains that split it led to no clearly lower state, but no run started from a Jahn–Teller distortion that alternates from ion to ion. So r²SCAN+U could have missed a gap that needs such a distortion, or an order of the orbitals or charges.", "The crystal comes out as a metal with its U, which suits insulators: a U favours moments, and an order of charges or orbitals that would open a gap can be missed."]}, "run_times": {"this_property": ["HSE06 single point with band energies, 2 runs (18 atoms, 144 k-points, bands at 4 k-points, spin-polarised): 2.3 to 2.4 min each on 16 vCPUs (AMD EPYC).", "PBEsol+U single point, 6 runs (18 atoms, 18 k-points, spin-polarised): 9 to 12 s each on 4 vCPUs (AMD EPYC), summing to 61 s.", "PBEsol+U search for the lowest filling of the orbitals (18 atoms, 18 k-points, spin-polarised, light settings): 8 s on 4 vCPUs (AMD EPYC).", "Together these used 80 vCPU-minutes."]}}